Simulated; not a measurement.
{"formula": "Na3CeSn2Se6", "space_group": "C2/m", "property": "band gap", "method": {"name": "HSE06, without phonons or spin–orbit coupling", "program": "dft", "known_error": "In our tests HSE06 left no gap in two magnets that are measured to have one of about 1 eV or more."}, "notes": ["The calculation keeps the crystal's symmetry, so it could miss a gap that needs orbitals or charges to order, or atoms to pair.", "The remaining notes are on the crystal's structure and ground state.", "r²SCAN leaves the 4f electron of trivalent Ce at the Fermi level, which can make an insulator a metal. A partly filled 4f shell has several states in r²SCAN, and a calculation can end in one that is up to 0.1 eV per atom above the lowest."], "caution": "Some of these results are doubtful; see the notes after them.", "values": {"band_gap_eV": 0.0, "sizes_of_the_largest_moments_within_atomic_spheres_μB": {"Ce": 0.99}}, "structure": {"cell": {"a": 7.222, "b": 12.494, "c": 7.251, "beta": 109.33}, "sites": [["Na", "2a", 0, 0, 0], ["Na", "4g", 0, 0.3288, 0], ["Ce", "2d", 0, 0.5, 0.5], ["Sn", "4h", 0, 0.1658, 0.5], ["Se", "4i", 0.248, 0, 0.7354], ["Se", "8j", 0.2431, 0.3346, 0.7338]], "relaxed_in": "r²SCAN+rVV10", "starting_structure": "a calculated one from the Alexandria database"}, "ground_state": {"method": "r²SCAN+rVV10", "program": "dft", "energy_above_hull_meV_per_atom": 41, "band_gap_eV": 0.0, "band_gap_with_spin_orbit_eV": 0.0, "magnetic_order": "antiferromagnetic"}, "notes_on_the_results": {"notes": ["HSE06's state is the lower of two that were found with the d or f orbitals filled differently, by 7 meV per atom.", "The remaining notes are on the crystal's structure and ground state.", "Only some starts reach its moments, and DFT often gives such a metal moments that the real one lacks, so this one's may not be real."]}, "run_times": {"this_property": ["HSE06 single point with band energies, 2 runs (24 atoms, 30 k-points, bands at 10 k-points, spin-polarised): 84 min to 2.3 h each on 32 vCPUs (Intel Xeon).", "PBEsol+U single point, 2 runs (24 atoms, 4 k-points, spin-polarised): 47 to 53 s each on 4 vCPUs (Intel Xeon).", "PBEsol+U single point (24 atoms, 4 k-points, spin-polarised): 43 s on 16 vCPUs (Intel Xeon).", "PBEsol+U search for the lowest filling of the orbitals (24 atoms, 4 k-points, spin-polarised, light settings): 2.4 min on 4 vCPUs (Intel Xeon).", "Together these used 119 vCPU-hours."]}}